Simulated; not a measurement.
{"property": "migration barrier of a dopant or an impurity", "host": "ZnSe", "host_structure": "zinc-blende", "guest": "Mo", "defect": "interstitial Mo", "charge": 1, "unpaired_electrons": 1, "choice_of_charge": "A rough first look in r²SCAN tried the charges +4, +3, +2, +1 and 0, and set aside +4, for which it had no lowest form that held its carriers. This one was taken as the lowest of the rest over part of the gap. It needn't be the stable one at a given Fermi level.", "definition": "The highest point of the lowest path that was found on which the guest can travel without end in at least one direction, counted from the defect's lowest form (a form is a relaxed local minimum), at a fixed charge and spin. As for diffusion in equilibrium, the path needn't pass through that form, though a guest that starts there has to get out of it first. The guest may take a host atom's site while that atom stays beside it (within 3.3 Å for the lowest form, unless the path has a lower one, and about 4.7 Å on the way, or 0.3 Å more in the larger cell). It leaves out the energy to form the defect, and any trapping at others.", "method": "Plane-wave PAW DFT in our DFT code, on the host's r²SCAN lattice, with the supercell fixed and all atoms free. Forms were relaxed from many starts and joined by climbing-image elastic bands, in r²SCAN at 420 eV, in 64 sites with 2×2×2 k-points. The search then went on from its low forms and hops in 128 sites with one mean-value k-point. In all it took 195 relaxations and 93 bands in r²SCAN. r²SCAN's barrier is from single points on the deciding structures, at 520 eV with 2×2×2 k-points. HSE06's adds to each of those the change from r²SCAN to HSE06 in the 64-site cell, where both relaxed the forms and the bands. HSE06 had no search of its own. The number of unpaired electrons was held, and a path on which it changes could be lower. A charged cell has a uniform background, and no correction, which would nearly cancel in a barrier. There is no zero-point, thermal, spin–orbit or added dispersion term.", "known_errors": "Against measured barriers of interstitials, r²SCAN missed 13 in covalent semiconductors, mostly silicon, by 0.11 eV on average (at worst 0.75 too low); 5 of H, Li and He in TiO₂, SnO₂ and In₂O₃ by 0.42 eV on average (at worst 1.15 too low); and 10 loosely measured ones, most in nitrides, by 0.43 eV on average (at worst 1.15 too low). HSE06 did about as well. None was of a halogen or in HfO₂, ZrO₂ or Al₂O₃, and a measured barrier can include trapping or be along a harder direction. The search can miss a lower form or path. A second one, with other random starts and twice the effort, moved 3 of 97 barriers by over 0.1 eV. VASP, on the same structures, came within 0.02 eV of 18 r²SCAN barriers of closed-shell defects in hosts with a gap, on average, and 0.11 at worst.", "doubts": ["Some of these results are doubtful; see the notes after them."], "migration_barrier_eV": {"r2SCAN": 1.48, "HSE06": null}, "r2SCAN_barrier_is_for_travel": "in all three dimensions", "why_null": {"HSE06": "The runs for its lowest form or its highest saddle gave no result."}, "directions": {"about": "These are r²SCAN's as relaxed, and those by extent count from form A. Directions and planes are in the conventional cell, and stand for their equivalents, which together may span more dimensions than one path does. All but the lowest had a lighter search, and so are upper bounds.", "r2SCAN_barriers_by_extent_of_travel_eV": {"in all three dimensions": 1.47}}, "path": {"about": "Structures and energies here are r²SCAN's as relaxed, before the final single points, and energies count from form A. A letter stands for all of a form's copies by symmetry, and a hop may be taken either way. Up to five of the lowest forms are listed, with those on the path. Other atoms than those named may lie well off their sites.", "forms": {"A": {"r2SCAN_energy_eV": 0.0, "is": "Mo between the sites. Nearest to the guest are 4 Zn at 2.63 to 2.77 Å and 6 Se at 2.76 to 2.87 Å."}, "B": {"r2SCAN_energy_eV": 0.82, "is": "Mo on a site of Zn, with a displaced Zn atom 2.5 Å from it. Nearest to the guest are 1 Zn at 2.51 Å and 4 Se at 2.53 to 2.62 Å."}, "C": {"r2SCAN_energy_eV": 1.12, "is": "Mo between the sites. Nearest to the guest are 2 Se at 2.45 to 2.52 Å, 1 Zn at 2.51 Å, 2 Se at 2.76 to 2.79 Å and 2 Zn at 2.92 to 3.01 Å."}}, "hops": [{"hop": 1, "between": ["A", "B"], "largest_moves": "Zn by 2.6 Å and Mo by 2.5 Å", "r2SCAN_energies_along_it_eV": [0.0, 0.22, 0.65, 1.11, 1.39, 1.47, 1.2, 0.86, 0.83], "is_the_highest": true, "its_moments_or_occupations_change_on_the_way": true}], "a_sequence_of_hops_that_repeats": [1, 1], "at_the_highest_saddle": "Nearest to the guest are 1 Zn at 2.48 Å and 3 Se at 2.48 to 2.54 Å."}, "other_spins_with_energies_over_this_lowest_form": [{"unpaired_electrons": 3, "lowest_form_eV": {"r2SCAN": 0.42}, "top_of_its_path_eV": {"r2SCAN": 0.98}}, {"unpaired_electrons": 5, "lowest_form_eV": {"r2SCAN": 0.35}, "top_of_its_path_eV": {"r2SCAN": 0.67}}], "r2SCAN_as_relaxed_by_sites_in_the_supercell_eV": {"64": 1.49, "128": 1.47, "64, for the larger cell's form and saddle": 1.49}, "structures": {"about": "The cells are the host's r²SCAN ones. The atoms are those within 4.5 Å of the guest, in Å from it, as r²SCAN relaxed them. The saddle needn't lie beside the lowest form.", "space_group": "F-43m (216)", "conventional_cell_ang": [[5.666, 0.0, 0.0], [0.0, 5.666, 0.0], [0.0, 0.0, 5.666]], "supercell_ang": [[0.0, 11.332, 11.332], [11.332, 0.0, 11.332], [11.332, 11.332, 0.0]], "lowest_form": ["Mo 0.00 0.00 0.00", "Zn -1.47 -1.54 1.54", "Zn 1.55 -1.55 -1.47", "Zn 1.55 1.47 1.55", "Se -0.03 0.03 -2.76", "Se -0.03 2.76 -0.03", "Se -2.77 0.04 -0.04", "Zn -1.60 1.60 -1.60", "Se -0.01 -2.87 -0.01", "Se -0.01 0.01 2.87", "Se 2.87 0.01 -0.01"], "highest_saddle": ["Mo 0.00 0.00 0.00", "Zn 1.59 -0.04 1.90", "Se -1.10 -1.10 1.93", "Se -0.71 2.09 -1.24", "Se 2.05 -0.77 -1.28", "Zn -2.34 -2.29 0.14", "Zn -2.16 0.68 -2.64", "Zn 0.61 -2.18 -2.68", "Se 2.23 2.32 1.78", "Se -0.79 -3.60 -1.23", "Se -3.62 -0.74 -1.24", "Zn -2.31 0.72 3.15", "Zn 0.64 -2.39 3.18", "Zn 3.45 -2.17 0.19", "Zn -2.16 3.48 0.23", "Se -0.79 -0.75 -4.07", "Zn 3.46 0.71 -2.66", "Se 2.05 -3.61 1.62", "Se -3.61 2.08 1.61", "Zn 0.70 3.53 -2.65"]}, "notes_on_the_results": {"doubts": ["The search reached its limit of time before it had tried every likely hop, so a lower path is likelier than usual.", "If the spin changes on the way, to 3 unpaired electrons, the barrier in r²SCAN could be as low as 0.98 eV. The crossing between the spins wasn't calculated.", "If the spin changes on the way, to 5 unpaired electrons, the barrier in r²SCAN could be as low as 0.67 eV. The crossing between the spins wasn't calculated."]}, "warnings_in_any_run_including_those_set_aside": {"cutoff_below_recommended": "The cutoff of 420 eV is below the recommended 500 eV.", "changed_orbitals": "An atom's p, d or f electrons moved to other orbitals or atoms between two SCF runs.", "unstable_start": "The SCF energy dropped by 0.658 eV from the starting state, which is more than expected.", "neb_electronic_states": "The barrier may be based on energies from two different electronic states.", "neb_end_point": "The last end point is roughly 0.005 eV above its minimum, with a residual force of 0.0379 eV/Å, so the barrier from this end point is underestimated.", "changed_spin": "The magnetic moment of an atom or the cell changed by 0.2 Bohr magnetons between two SCF runs.", "barrier_in_doubt": "The path is highest at an end point, so it has no barrier, to the accuracy of force_tolerance."}, "run_times": ["a first look at one charge, with several r²SCAN relaxations side by side, in our DFT code (65 atoms): 4,108 s on 16 vCPUs (AMD EPYC).", "a stretch of the search, which is many r²SCAN relaxations and elastic bands, in our DFT code, 19 runs (65 to 129 atoms): 240 to 7,766 s each on 32 vCPUs (AMD EPYC, Intel Xeon).", "r²SCAN single point, in our DFT code, 10 runs (65 atoms): 69 to 202 s each on 16 vCPUs (AMD EPYC, Intel Xeon).", "r²SCAN single point, at the higher cutoff and on the finer mesh, in our DFT code, 11 runs (129 atoms): 412 to 888 s each on 16 vCPUs (AMD EPYC, Intel Xeon).", "relaxations in r²SCAN and then in HSE06, in our DFT code, 5 runs (65 atoms): 615 to 2,004 s each on 16 vCPUs (AMD EPYC, Intel Xeon).", "relaxations in r²SCAN and then in HSE06, in our DFT code (65 atoms): 657 s on 32 vCPUs (AMD EPYC).", "elastic bands in r²SCAN and then in HSE06, with their ends' relaxations, in our DFT code, 11 runs (65 atoms): 2,248 to 11,442 s each on 32 vCPUs (AMD EPYC, Intel Xeon).", "HSE06 single point, in our DFT code, 2 runs (65 atoms): 735 to 1,502 s each on 16 vCPUs (AMD EPYC, Intel Xeon)."]}